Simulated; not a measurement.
{"formula": "AgAuAl2O4", "space_group": "P-6m2", "property": "refractive index and optical absorption", "method": {"name": "r²SCAN by independent particles, moved to HSE06's gap, without excitons, local fields, phonons or spin–orbit coupling", "program": "dft", "known_error": "In our tests on 54 crystals with direct gaps over 1.2 eV, it missed the refractive index measured below the gap by 3% on average, while Abbe numbers were about a quarter too high, and absorption near the edge was often only half the measured."}, "notes": ["The onsets share the error of HSE06's gap. In our tests on 80 compounds of Cu or Ag, HSE06 missed the measured gap by 0.35 eV on average, and was usually too narrow.", "Coordinates of k are in the reciprocal axes of the conventional cell.", "The remaining notes are on the crystal's structure and ground state.", "r²SCAN puts Cu's and Ag's filled d levels too high, so such a compound's gap is typically 0.8 to 1.5 eV too narrow, and can close."], "caution": "Some of these results are doubtful; see the notes after them.", "values": {"refractive_index_at_long_wavelengths": 2.47, "electronic_permittivity": 6.08, "refractive_index_at_589_nm": 2.71, "refractive_index_at_589_nm_by_polarisation": {"across c": 2.87, "along c": 2.34}, "birefringence_at_long_wavelengths": 0.32, "birefringence_at_589_nm": 0.532, "abbe_number": null, "onset_of_direct_absorption_at_1_per_μm_eV": 2.71, "onset_above_band_gap_eV": 1.22, "onset_of_direct_absorption_at_10_per_μm_eV": 2.92, "direct_absorption_at_589_nm_per_μm": 0, "efficiency_of_an_ideal_solar_cell_0.5_μm_thick_by_direct_absorption_percent": 4.1}, "structure": {"cell": {"a": 2.89, "c": 12.245}, "sites": [["Ag", "1a", 0, 0, 0], ["Au", "1d", "1/3", "2/3", 0.5], ["Al", "2i", "2/3", "1/3", 0.2501], ["O", "2g", 0, 0, 0.1723], ["O", "2h", "1/3", "2/3", 0.3273]], "relaxed_in": "r²SCAN", "starting_structure": "a calculated one from the Open Quantum Materials Database"}, "ground_state": {"method": "r²SCAN", "program": "dft", "energy_above_hull_meV_per_atom": 11, "magnetic_order": "none"}, "notes_on_the_results": {"notes": ["Every transition is moved up by 0.51 eV, which makes the least direct gap 2.71 eV, as in HSE06. The band gap in HSE06 is 1.49 eV, and without phonons nothing is absorbed between the two.", "The transition across r²SCAN's least direct gap, at a point near k = (0.48, 0, 0), is allowed: its Kane energy 2|p|²/m is 1.52 eV, as a mean over polarisations (2.3 across c and 0.00 along c).", "The polarisations' onsets lie close together: their spread, from where one reaches 1 per μm to where all do, is 0.02 eV.", "Up to 10 eV, the mean ε₂, smoothed, has peaks of 7.8 at 3.9 eV, 7.3 at 4.9 eV and 5.8 at 6.1 eV.", "The mean index rises by 0.3062 from 656 to 486 nm, for an Abbe number of 5.6, which doesn't count, since the crystal absorbs at or near those wavelengths.", "Sunlight (AM1.5G) offers 29.3 mA/cm² above the band gap of 1.49 eV, of which a film 500 nm thick on a mirror, with no reflection at its front, absorbs 3.9 by direct transitions. With only the radiative loss of a perfect absorber with that gap, a film's efficiency would be 4.1%. With so indirect a gap a real film also absorbs with a phonon's help, as silicon does, and could be far more efficient.", "Spin–orbit coupling, which is left out, narrows the least direct gap by 0.24 eV, and may move the onsets by as much."]}, "run_times": {"this_property": ["HSE06 single point with band energies (8 atoms, 243 k-points, bands at 5 k-points): 26 s on 16 vCPUs (AMD EPYC).", "r²SCAN single point with independent-particle optics, 2 runs (8 atoms, 432 k-points): 10 s (1 k-point for the optics, 12 empty bands) and 3.0 min (22 empty bands) on 4 vCPUs (AMD EPYC).", "Together these used 20 vCPU-minutes."]}}